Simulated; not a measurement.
{"formula": "YMg14Zr", "space_group": "P-6m2", "property": "electric field gradients and quadrupole couplings", "method": {"name": "r²SCAN", "program": "dft", "known_error": "In our tests on 74 crystals, none a known magnet or with a U, 83 quadrupole couplings lay typically 10% from the measured ones, but small ones can be far off, and in four salts with nearly degenerate d orbitals Fe's Mössbauer splittings were mostly 1.6 to 3 times too large."}, "notes": ["The gradients are for atoms at rest. Vzz is the tensor's principal value of largest size. A coupling is the size of eQVzz/h, for the isotope's tabulated quadrupole moment Q (Stone, IAEA, INDC(NDS)-0833, 2021). A site's number counts its element's sites in the structure's order.", "The gradients are those of the magnetic state, whose order, uneven filling of the orbitals or slight distortion can give a site a gradient or an asymmetry that the structure's symmetry forbids. Where it makes a site's atoms differ, the largest is given. An NQR line leaves out the hyperfine field of that order, which would split it.", "The remaining notes are on the crystal's structure and ground state.", "r²SCAN can give a metal moments that are too large, or that the real one lacks, and can choose the wrong order."], "caution": "Some of these results are doubtful; see the notes after them.", "values": {"sites": {"Y": {"Vzz_1e21_V_per_m2": 5.9, "asymmetry": 0.0}, "Mg1": {"Vzz_1e21_V_per_m2": -0.17, "asymmetry": 0.0, "Vzz_axis": "along c", "isotope": "25Mg", "quadrupole_coupling_size_MHz": 0.834, "highest_NQR_line_MHz": 0.25}, "Mg2": {"Vzz_1e21_V_per_m2": -1.2, "asymmetry": 0.46, "Vzz_axis": "at right angles to c (towards a neighbouring Y)", "isotope": "25Mg", "quadrupole_coupling_size_MHz": 5.77, "highest_NQR_line_MHz": 1.67}, "Mg3": {"Vzz_1e21_V_per_m2": -1.69, "asymmetry": 0.26, "Vzz_axis": "at right angles to c (towards a neighbouring Zr)", "isotope": "25Mg", "quadrupole_coupling_size_MHz": 8.11, "highest_NQR_line_MHz": 2.4}, "Mg4": {"Vzz_1e21_V_per_m2": -0.74, "asymmetry": 0.65, "Vzz_axis": "at 26° to its shortest bond (to Zr)", "isotope": "25Mg", "quadrupole_coupling_size_MHz": 3.57, "highest_NQR_line_MHz": 1.0}, "Zr": {"Vzz_1e21_V_per_m2": 4.63, "asymmetry": 0.0, "isotope": "91Zr", "quadrupole_coupling_size_MHz": 19.7, "highest_NQR_line_MHz": 5.91}}}, "structure": {"cell": {"a": 6.501, "c": 10.23}, "sites": [["Y", "1a", 0, 0, 0], ["Mg", "2h", "1/3", "2/3", 0.2449], ["Mg", "3j", 0.5051, 0.4949, 0], ["Mg", "3k", 0.5014, 0.4986, 0.5], ["Mg", "6n", 0.8336, 0.1664, 0.2562], ["Zr", "1b", 0, 0, 0.5]], "relaxed_in": "r²SCAN", "starting_structure": "a calculated one from the Alexandria database"}, "ground_state": {"method": "r²SCAN", "program": "dft", "energy_above_hull_meV_per_atom": 65, "magnetic_order": "ferromagnetic", "kind_of_order_is_decided_in_this_method": false}, "notes_on_the_results": {"notes": ["At Y and Zr, a coarser mesh of k-points may change the gradient by up to a quarter, or by 0.04 × 10²¹ V/m² where it is small.", "The remaining notes are on the crystal's structure and ground state.", "Another structure of this formula, one from the Materials Project in space group Amm2, lies 6 meV per atom below the crystal.", "The magnetic order is undecided, since the lowest states are too close to rank with confidence."]}, "run_times": {"this_property": ["r²SCAN single point with electric field gradients, 2 runs (16 atoms, spin-polarised): 67 s (320 k-points) and 1.7 min (700 k-points) on 16 vCPUs (Intel Xeon)."]}}